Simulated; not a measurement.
{"formula": "Cs2GeTe2S", "space_group": "C2/m", "property": "orbital make-up of the electronic states", "method": {"name": "r²SCAN+rVV10, with Löwdin's projections of the states", "program": "our DFT code", "known_error": "In our tests on 61 crystals, our DFT code and VASP agreed within 0.05 eV on a centre and 1 point on a share nine times in ten, but another choice of orbitals often changes a share by 10 to 60% of itself, and typically moves a centre by 0.1 eV, or by 0.3 for an early metal's d and 0.7 for a metal's p."}, "notes": ["Our DFT code projects the states on free atoms' orbitals, made orthogonal by Löwdin's method, and our own script averages over energy, so counts and shares are approximate.", "A shell's centre is the mean energy of the middle 80% of its filled states, over all its element's atoms, and its marks are the means around their 10% and 90% points. Its count includes its share of the bonds, so a formally empty shell has one too.", "Energies are from the valence-band top, and states are counted down to −17 eV. A shell may have gaps between its marks, so its centre is a mean and needn't be a level. Weight in a distant band can pull a mark far out, and the centre too.", "The shares of the highest filled and the lowest empty state are means over any states that are degenerate with them. Those within 0.3 eV can differ, since a flatter band nearby can outweigh that state.", "The rest of the states lies in shells that aren't named, such as most elements' outer s, or in no orbital, as between the atoms. Most metals' empty p shells aren't projected on, so their neighbours' counts and shares take in part of that weight.", "The empty d shell of Cs isn't projected on, so the other atoms' shares take in part of that weight.", "These states are calculated without spin–orbit coupling, which would split Cs 5p and Te 5p.", "The remaining notes are on the crystal's structure and ground state.", "The gap in r²SCAN+rVV10 is typically 20 to 30% too narrow, by our tests.", "With spin–orbit coupling a gap in r²SCAN+rVV10 is usually too narrow, so it needn't be nearer the real one than the gap without."], "structure": {"cell": {"a": 14.977, "b": 7.593, "c": 10.873, "beta": 127.23}, "sites": [["Cs", "4i", 0.0823, 0, 0.3359], ["Cs", "4i", 0.2708, 0, 0.1615], ["Ge", "4i", 0.3934, 0, 0.8248], ["Te", "4i", 0.1994, 0, 0.7556], ["Te", "4i", 0.408, 0, 0.6056], ["S", "4g", 0, 0.2777, 0]], "relaxed_in": "r²SCAN+rVV10", "starting_structure": "a calculated one from the Open Quantum Materials Database"}, "values": {"filled_shells": {"Cs 5p": {"electrons_per_atom": 6.0, "centre_eV": -8.17, "lower_mark_eV": -8.4, "upper_mark_eV": -8.0}, "Ge 4s": {"electrons_per_atom": 1.3, "centre_eV": -9.27, "lower_mark_eV": -14.3, "upper_mark_eV": -6.0}, "Ge 4p": {"electrons_per_atom": 2.3, "centre_eV": null, "lower_mark_eV": null, "upper_mark_eV": -2.2}, "Te 5s": {"electrons_per_atom": 1.8, "centre_eV": -9.75, "lower_mark_eV": -11.0, "upper_mark_eV": -6.2}, "Te 5p": {"electrons_per_atom": 4.7, "centre_eV": -0.93, "lower_mark_eV": -3.6, "upper_mark_eV": -0.2}, "S 3p": {"electrons_per_atom": 4.7, "centre_eV": -2.77, "lower_mark_eV": -6.0, "upper_mark_eV": -0.8}}, "shares_within_0.3_eV_of_the_valence_band_top_percent": {"Te 5p": 91, "S 3p": 5, "the rest": 4}, "shares_within_0.3_eV_of_the_conduction_band_bottom_percent": {"Te 5p": 29, "Ge 4s": 28, "S 3p": 24, "Ge 4p": 4, "Te 5s": 1, "the rest": 13}, "shares_of_the_highest_filled_state_percent": {"Te 5p": 93, "S 3p": 5, "the rest": 2}, "shares_of_the_lowest_empty_state_percent": {"Ge 4s": 29, "S 3p": 25, "Te 5p": 21, "Ge 4p": 5, "the rest": 18}}, "ground_state": {"method": "r²SCAN+rVV10", "program": "our DFT code", "energy_above_hull_meV_per_atom": 17, "magnetic_order": "none"}, "notes_on_the_results": {"notes": ["Part of Ge 4p lies far down, among the s bands, which pull its lower mark down to −11.9 eV, and can pull its centre too, which comes out at −5.03 eV, so neither is given as a value.", "The highest energy at which Cs 5p holds most of the states is −7.91 eV, and the next band begins 0.55 eV above that."]}, "run_times": {"this_property": ["Our DFT code, r²SCAN+rVV10 single point with density of states (12 atoms, 4×4×4 k-mesh, 9×9×9 k-mesh for the density of states): 42 s on 16 vCPUs (AMD EPYC)."]}}